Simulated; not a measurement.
{"formula": "VOF3", "space_group": "Cm", "property": "effective masses", "method": {"name": "r²SCAN+rVV10 without spin–orbit coupling or phonons, as the bare bands' conductivity masses, averaged over each edge's carriers at 300 K", "program": "The DFT code and BoltzTraP2 26.3.1"}, "notes": ["A carrier's mass is the harmonic mean over directions.", "The distance to the next band is the least at one k-point, among the states within 0.1 eV of the edge.", "A density-of-states mass gives the effective density of states at 300 K, and can lie under the conductivity mass where a band isn't parabolic.", "Values are capped at 50 mₑ. A heavier mass is only rough, and the interpolation's noise can make it far too light.", "Coordinates of k are in the reciprocal axes of the conventional cell.", "The remaining notes are on the crystal's structure and ground state.", "In our tests on thirteen oxides of pentavalent V, the gap in r²SCAN was from 13% narrower than the measured one to 30% wider, and more often wider."], "caution": "Some of these results are doubtful; see the notes after them.", "structure": {"cell": {"a": 5.573, "b": 7.812, "c": 11.139, "beta": 92.6}, "sites": [["V", "2a", 0, 0, 0], ["V", "2a", 0.0258, 0, 0.4954], ["V", "2a", 0.4433, 0, 0.2475], ["V", "2a", 0.5246, 0, 0.7476], ["O", "2a", 0.2007, 0, 0.9066], ["O", "2a", 0.2241, 0, 0.149], ["O", "2a", 0.2244, 0, 0.3962], ["O", "2a", 0.7372, 0, 0.6603], ["F", "2a", 0.2615, 0, 0.6424], ["F", "2a", 0.6948, 0, 0.1599], ["F", "2a", 0.7225, 0, 0.9015], ["F", "2a", 0.7558, 0, 0.4082], ["F", "4b", 0.0048, 0.2129, 0.5382], ["F", "4b", 0.4555, 0.2864, 0.0379], ["F", "4b", 0.4736, 0.2126, 0.2907], ["F", "4b", 0.4784, 0.2131, 0.7853]], "relaxed_in": "r²SCAN+rVV10", "starting_structure": "a calculated one from the Materials Project"}, "values": {"electron_mass_mₑ": 47, "electron_masses_by_direction_mₑ": {"at 5° from [101]": 27, "along b": "over 50", "at 30° from a": "over 50"}, "electron_mass_within_layers_mₑ": 44, "electron_density_of_states_mass_mₑ": 22, "effective_density_of_conduction_states_at_300_K_per_cm3": 2.6e+21, "conduction_bottom_at": "zone-boundary point k = (0, 1, 0)", "distance_to_the_next_conduction_band_eV": 0.05, "hole_mass_mₑ": 39, "hole_masses_by_direction_mₑ": {"at 27° from [10−1]": 26, "along b": 33, "at 9° from [101]": "over 50"}, "hole_mass_within_layers_mₑ": 44, "hole_density_of_states_mass_mₑ": 21, "effective_density_of_valence_states_at_300_K_per_cm3": 2.4e+21, "valence_top_at": "near k = (0.73, 0, 0.21)", "distance_to_the_next_valence_band_eV": 0.13}, "ground_state": {"method": "r²SCAN+rVV10", "program": "dft", "energy_above_hull_meV_per_atom": 15, "magnetic_order": "none"}, "notes_on_the_results": {"notes": ["The conduction band comes within 0.02 eV of its bottom at a point near k = (0.73, 0, 0.21) too.", "Electrons, whose edge lies at the zone-boundary point k = (0, 1, 0): 27.1 mₑ at 5° from [101], 54 along b and 110 at 30° from a, with a harmonic mean of 46.5. Within the layers the mass runs from 27.1 mₑ at 5° from [101] to 110 at 30° from a, with a harmonic mean of 43.7, or 35.1 with the heavier counted as 50. Their band comes within 0.02 eV of that edge at a point near k = (0.73, 0, 0.21), where the gap counts as direct. Their density-of-states mass, with all bands and valleys, is 22.2 mₑ. At the edge's own wavevector, the next band lies 0.14 eV higher. Among the states within 0.1 eV of the edge, that vertical distance falls to about 0.05 eV.", "Holes, whose edge lies at a point near k = (0.73, 0, 0.21): 26.1 mₑ at 27° from [10−1], 33.3 along b and 130 at 9° from [101], with a harmonic mean of 39.5. Within the layers the mass runs from 26.1 mₑ at 27° from [10−1] to 130 at 9° from [101], with a harmonic mean of 43.5, or 34.3 with the heavier counted as 50. Their density-of-states mass, with all bands and valleys, is 21.1 mₑ. At the edge's own wavevector, the next band lies 0.23 eV lower. Among the states within 0.1 eV of the edge, that vertical distance falls to about 0.13 eV.", "The remaining notes are on the crystal's structure and ground state.", "The crystal's relaxation began in space group P1 with 20 atoms in the primitive cell, and ended within 0.03 Å of the higher symmetry of space group Cm.", "The crystal lies 15 meV per atom above another structure of this formula, one from our own calculations in space group P2_1/c."], "on_the_method": {"known_error": "We have no test on bands as narrow as its electrons' and holes', whose masses depend strongly on the functional, and whose real carriers often hop as small polarons."}}, "run_times": {"this_property": ["r²SCAN+rVV10 single point with band energies, 5 runs (20 atoms, 40 k-points): from 4 s (bands at 2 k-points) to 47 s (bands at 320 k-points) on 16 vCPUs, summing to 1.9 min.", "BoltzTraP2, band interpolation and Boltzmann transport (20 atoms, 11 bands, 390 irreducible k-points): 8 s on 4 vCPUs (AMD EPYC).", "Together these used 31 vCPU-minutes."]}}